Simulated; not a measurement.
{"formula": "C2H2CdClN3", "space_group": "C2/c", "property": "electric field gradients and quadrupole couplings", "method": {"name": "r²SCAN+rVV10", "program": "dft", "known_error": "In our tests on 74 crystals, 83 quadrupole couplings of various elements lay typically 10% from the measured ones, and within 25% four times in five, though small ones can be far off."}, "notes": ["The gradients are for atoms at rest. Vzz is the tensor's principal value of largest size. A coupling is the size of eQVzz/h, for the isotope's tabulated quadrupole moment Q (Stone, IAEA, INDC(NDS)-0833, 2021). A site's number counts its element's sites in the structure's order.", "Our tests had no ²H, and no ¹⁴N in a molecule. Where water or a CH₃, NH₃ or NH₄ group turns, a measured coupling is an average, and can be far smaller.", "The remaining notes are on the crystal's structure and ground state.", "The gap in r²SCAN+rVV10 is typically 20 to 30% too narrow, by our tests."], "caution": "Some of these results are doubtful; see the notes after them.", "values": {"sites": {"Cd1": {"Vzz_1e21_V_per_m2": -11.9, "asymmetry": 0.63}, "Cd2": {"Vzz_1e21_V_per_m2": -11.3, "asymmetry": 0.98}, "C1": {"Vzz_1e21_V_per_m2": -2.22, "asymmetry": 0.48}, "C2": {"Vzz_1e21_V_per_m2": -2.14, "asymmetry": 0.42}, "C3": {"Vzz_1e21_V_per_m2": -2.19, "asymmetry": 0.44}, "N1": {"Vzz_1e21_V_per_m2": 7.35, "asymmetry": 0.68, "isotope": "14N", "quadrupole_coupling_size_MHz": 3.63, "highest_NQR_line_MHz": 3.35}, "N2": {"Vzz_1e21_V_per_m2": -6.15, "asymmetry": 0.74, "isotope": "14N", "quadrupole_coupling_size_MHz": 3.04, "highest_NQR_line_MHz": 2.84}, "N3": {"Vzz_1e21_V_per_m2": -6.33, "asymmetry": 0.72, "isotope": "14N", "quadrupole_coupling_size_MHz": 3.13, "highest_NQR_line_MHz": 2.91}, "N4": {"Vzz_1e21_V_per_m2": 7.34, "asymmetry": 0.62, "isotope": "14N", "quadrupole_coupling_size_MHz": 3.63, "highest_NQR_line_MHz": 3.29}, "N5": {"Vzz_1e21_V_per_m2": -6.03, "asymmetry": 0.84, "isotope": "14N", "quadrupole_coupling_size_MHz": 2.98, "highest_NQR_line_MHz": 2.86}, "H1": {"Vzz_1e21_V_per_m2": 3.02, "asymmetry": 0.08, "isotope": "2H", "quadrupole_coupling_size_MHz": 0.209, "highest_NQR_line_MHz": 0.161}, "H2": {"Vzz_1e21_V_per_m2": 2.98, "asymmetry": 0.07, "isotope": "2H", "quadrupole_coupling_size_MHz": 0.206, "highest_NQR_line_MHz": 0.158}, "H3": {"Vzz_1e21_V_per_m2": 2.93, "asymmetry": 0.07, "isotope": "2H", "quadrupole_coupling_size_MHz": 0.202, "highest_NQR_line_MHz": 0.155}, "Cl1": {"Vzz_1e21_V_per_m2": -9.03, "asymmetry": 0.83, "Vzz_axis": "at 90° to its shortest bond (to Cd)", "isotope": "35Cl", "quadrupole_coupling_size_MHz": 17.8, "highest_NQR_line_MHz": 9.89}, "Cl2": {"Vzz_1e21_V_per_m2": 6.55, "asymmetry": 0.86, "Vzz_axis": "at 19° to its shortest bond (to Cd)", "isotope": "35Cl", "quadrupole_coupling_size_MHz": 12.9, "highest_NQR_line_MHz": 7.22}}}, "structure": {"cell": {"a": 8.71, "b": 13.616, "c": 11.737, "beta": 93.35}, "sites": [["Cd", "4e", 0, 0.1278, 0.25], ["Cd", "8f", 0.1568, 0.2151, 0.6454], ["C", "8f", 0.0752, 0.4515, 0.2721], ["C", "8f", 0.1198, 0.3503, 0.9868], ["C", "8f", 0.2369, 0.1142, 0.036], ["N", "4e", 0, 0.301, 0.25], ["N", "8f", 0.0681, 0.2978, 0.8954], ["N", "8f", 0.1179, 0.357, 0.2853], ["N", "8f", 0.1735, 0.3013, 0.8186], ["N", "8f", 0.2074, 0.1456, 0.1413], ["H", "8f", 0.0522, 0.3592, 0.0599], ["H", "8f", 0.1526, 0.4891, 0.7939], ["H", "8f", 0.1572, 0.0693, 0.9854], ["Cl", "4e", 0, 0.9294, 0.25], ["Cl", "8f", 0.184, 0.133, 0.4424]], "relaxed_in": "r²SCAN+rVV10", "starting_structure": "a measured one from the Crystallography Open Database"}, "ground_state": {"method": "r²SCAN+rVV10", "program": "dft", "energy_above_hull_meV_per_atom": 197, "magnetic_order": "none"}, "notes_on_the_results": {"notes": ["By Löwdin's projections, Cl1's p orbital along the axis of Vzz holds 1.97 electrons, and the two across it 1.88 each on average; Cl2's p orbital along the axis of Vzz holds 1.85 electrons, and the two across it 1.93 each on average. These counts move charge from anions to cations, so they compare only between sites with like neighbours, and to about 0.03 electron. In our tests an imbalance of under 0.2 electron followed the gradient poorly.", "Where the asymmetry is near 1, Vzz's sign and axis say little."]}, "run_times": {"this_property": ["r²SCAN+rVV10 single point with electric field gradients (54 atoms, 63 k-points): 28 s on 16 vCPUs (AMD EPYC).", "r²SCAN+rVV10 single point (54 atoms, 63 k-points): 48 s on 16 vCPUs (AMD EPYC).", "Together these used 20 vCPU-minutes."]}}